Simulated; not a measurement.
{"formula": "SrCaAu4Zn2", "space_group": "R-3m", "property": "relaxed structure and formation energy", "method": {"name": "r²SCAN", "program": "dft", "known_error": "On alloys and other crystals with few anions or none in our tests, it missed measured formation enthalpies by 0.05 eV per atom and volumes by 1.5% on average. Its competing phases and elements may have used any of our builds. Put on one zero, their energies agreed within 0.13 meV per atom in nine of ten, but about one magnetic run in fifty ended in another state."}, "notes": ["A learned potential took the relaxation's first steps, and DFT finished it. No distortion of lower symmetry was looked for, except any that an order of spins or orbitals brings, so the crystal may be unstable against one.", "The values with spin–orbit coupling rest on a further run, with no atom moved. All the others leave it out.", "The hull is built from a list of measured and predicted phases of these elements, in the same method. Most of those were relaxed by a learned potential and then loosely by DFT, which in a few left the potential's cell as it was.", "In our tests the cohesive energies of 22 transition metals missed by 0.4 eV per atom on average, and a compound carries its elements' errors in proportion.", "The states at the Fermi level are averaged over about 0.1 eV.", "A label such as Au1 counts that element's sites, in the structure's order.", "The formation energy is relative to fcc Sr (ferromagnetic in r²SCAN, unlike the real metal; the moments lower that metal by about 8 meV per Sr atom), fcc Ca, fcc Au and hcp Zn.", "Our list of phases has no other structure of this formula, so none was compared."], "values": {"formation_energy_eV_per_atom": -0.599, "energy_above_hull_meV_per_atom": 46, "cohesive_energy_eV_per_atom": 3.16, "band_gap_eV": 0.0, "states_at_fermi_level_per_eV_per_atom": 0.4, "unenhanced_sommerfeld_coefficient_mJ_per_K2_per_mol_of_atoms": 0.94, "density_g_per_cm3": 9.73, "volume_Å3_per_atom": 22.33, "magnetic_order": "none", "formation_energy_with_spin_orbit_eV_per_atom": -0.604, "band_gap_with_spin_orbit_eV": 0.0, "states_at_fermi_level_with_spin_orbit_per_eV_per_atom": 0.43, "dimensions_of_bonding": 3, "is_polar": false, "nearest_neighbours_Å": {"Au–Zn": 2.67, "Ca–Au": 3.08, "Sr–Au": 3.28}, "neighbours": {"Sr": "8 Au (2 at 3.28 and 6 at 3.29 Å) and 6 Zn at 3.72 Å", "Ca": "8 Au (2 at 3.08 and 6 at 3.16 Å) and 6 Zn at 3.55 Å", "Au1": "3 Zn at 2.67 Å, 3 Au at 2.90 Å, 3 Ca at 3.16 Å and 1 Sr at 3.28 Å", "Au2": "3 Zn at 2.68 Å, 3 Au at 2.90 Å, 1 Ca at 3.08 Å and 3 Sr at 3.29 Å", "Zn": "6 Au (3 at 2.67 and 3 at 2.68 Å), 3 Ca at 3.55 Å and 3 Sr at 3.72 Å"}, "lowest_mixture_of_other_formulas": [{"formula": "Ca2Au3Zn", "space_group": "Cm", "share_of_atoms": 0.375, "formation_energy_eV_per_atom": -0.729, "structure_is_from": "OQMD"}, {"formula": "Sr2Au6Zn3", "space_group": "R-3c", "share_of_atoms": 0.344, "formation_energy_eV_per_atom": -0.593, "structure_is_from": "the Materials Project"}, {"formula": "SrAu2Zn2", "space_group": "I4/mmm", "share_of_atoms": 0.234, "formation_energy_eV_per_atom": -0.558, "structure_is_from": "OQMD"}, {"formula": "SrAu2", "space_group": "Imma", "share_of_atoms": 0.047, "formation_energy_eV_per_atom": -0.793, "structure_is_from": "the Materials Project"}], "energy_above_that_mixture_meV_per_atom": 46}, "structure": {"cell": {"a": 4.503, "c": 30.522}, "sites": [["Sr", "3a", 0, 0, 0], ["Ca", "3b", 0, 0, 0.5], ["Au", "6c", 0, 0, 0.1076], ["Au", "6c", 0, 0, 0.3991], ["Zn", "6c", 0, 0, 0.246]], "relaxed_in": "r²SCAN", "before_relaxation": {"source": "a calculated one from the Alexandria database", "space_group": "R-3m", "cell": {"a": 4.566, "c": 30.439}, "sites": [["Sr", "3a", 0, 0, 0], ["Ca", "3b", 0, 0, 0.5], ["Au", "6c", 0, 0, 0.109], ["Au", "6c", 0, 0, 0.3983], ["Zn", "6c", 0, 0, 0.2449]]}}, "notes_on_the_results": {"notes": ["No lower state came from starting with parallel spins."]}, "run_times": {"relaxation_and_ground_state": ["The learned potential PET-MAD, first guess at the structure, which DFT may not use (8 atoms): 10 s on 4 vCPUs (AMD EPYC).", "r²SCAN single point, 5 runs (8 atoms): from 8 s (50 k-points, spin-polarised) to 18 s (578 k-points) on 4 vCPUs (AMD EPYC), summing to 59 s.", "r²SCAN relaxation, 2 runs (8 atoms): 9 s (256 k-points, 5 steps) and 11 s (578 k-points, 4 steps) on 16 vCPUs (AMD EPYC).", "r²SCAN single point with band energies (8 atoms, 338 k-points, bands at 156 k-points): 12 s on 16 vCPUs (AMD EPYC).", "r²SCAN single point with density of states (8 atoms, 121 k-points, 968-point k-mesh for the density of states): 15 s on 4 vCPUs (AMD EPYC).", "r²SCAN+SOC single point with density of states (8 atoms, 121 k-points, 968-point k-mesh for the density of states): 20 s on 16 vCPUs (AMD EPYC).", "Together these used 19 vCPU-minutes."]}}